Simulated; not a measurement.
{"conductor": "W (bcc)", "grain_boundary": "asymmetric 27.8° boundary (2 -8 7)/(-10 4 1) (Σ13)", "series": ["Asymmetric high-angle grain boundaries in W (bcc)", "The asymmetric 27.8° boundary (2 -8 7)/(-10 4 1) (Σ13) in cubic conductors"], "method_of_the_energies": "Plane-wave PAW DFT in our DFT code, at 0 K, without vibrations or spin–orbit coupling. The periodic cell has 225 atoms, and two boundaries about 17 Å apart, which an inversion makes alike. r²SCAN relaxed its atoms (to 0.015 eV/Å, on a coarser mesh, and without the program's test for saddles) and its third vector. The energies are single points on a mesh of 18 k-points in the whole zone, in a single layer along the normal, with a Gaussian smearing of 0.15 eV extrapolated to none, and with the search for lower electronic states on. Those in PBEsol and RPBE are on r²SCAN's structures, scaled evenly to each method's own bulk volume. The plane waves fade out smoothly around 450 eV in r²SCAN, 450 eV in PBEsol and 450 eV in RPBE. The boundary's energy is the excess over the perfect crystal, on the same k-points in the plane, so that much of their error cancels.", "method_of_the_resistance": "Landauer transmission at zero bias between two semi-infinite perfect crystals, from plane-wave PAW DFT in our DFT code, in r²SCAN, PBEsol, LAK (the meta-GGA of Lebeda, Aschebrock and Kümmel) and PBEsol+SOC (with spin–orbit coupling), all on one structure. The junction's potential comes from a slab of 317 atoms, with about 15 Å or more of each crystal, k-points that span 38 Å or more, a Gaussian smearing of 0.1 eV and no search for lower electronic states. Each crystal's potential comes from a bulk run of its own. The plane waves fade out smoothly around 330 eV in r²SCAN, 330 eV in PBEsol, 570 eV in LAK and 330 eV in PBEsol+SOC. The conductance per area, G, is averaged over the electrons' energies at 300 K, with the atoms at rest, and is summed over 42 inequivalent k-points in r²SCAN, on a fixed mesh of 10×8. With G₁ and G₂ the perfect crystals' ballistic conductances, the specific resistance is 1/G − (1/G₁ + 1/G₂)/2, a formula that takes the arriving electrons' directions to be randomised. 1 fΩ m² is 10⁻¹⁵ Ω m². The junction is one boundary of the periodic cell, cut midway to the next on each side, and not relaxed again. The program's second, refined self-consistent run was left out.", "structure_found_by": "Learned potentials only proposed the structures. 2 independent searches, and one more from their best, made 2,661 trials on the learned NEP89 and PET-MAD-XS, many with annealing, that varied the grains' slide and the boundary's number of atoms. The learned PET-MAD ranked the best. r²SCAN relaxed 5 candidates, and this is the lowest that ended soundly, as the relaxation's mesh ranked them. No larger repeat was tried, and the search kept the boundary to a layer about 10 Å thick.", "tests": "These tests began from our usual meshes, which have a single layer of k-points along the normal. We tested one randomly drawn high-angle boundary in each of nine conductors, in r²SCAN. Grains about 1.7 times as thick changed the energy by at most 3%. Outside MoSi2, they changed the resistance by 4% in Cu and by under 2% in the rest. In six, 18 Å of each crystal in place of 11, and a finer sum over k-points, each changed the resistance by under 1%. MoSi2's changed by 7% with a longer slab and by 2% with a finer sum. Searches twice as long, from other seeds, changed the energy by at most 1.9% for eight boundaries in elemental metals and eight in compounds, but two of their resistances by 5 and 9%. For one boundary each in CoAl, RhAl, IrAl, NiSi and NiSi2, 22 Å of each crystal in place of 15 changed the resistance by at most 0.4%, though a crystal's potential had strayed by up to 0.5 eV. On 15 ordered grain boundaries in 11 conductors, 25 Å of each crystal in the slab changed the resistance by at most 0.5%. As a second code, SIESTA with TBtrans repeated 21 of our smaller general boundaries and faults in PBEsol, on the same structures and by the same formula. Of those, 9 had guests, and all were drawn at random. Our DFT code's whole resistance differed from SIESTA's by a median 0.9%, and by at most 19%.", "lab_check": "This method missed its lab check. As a share of what measured polycrystals show for each boundary crossed, which is itself uncertain by up to twofold, the median resistance of three to five clean general boundaries was about 110% in Al, 30% in Cu and 30% in Ni. Against less certain measurements it was about 110% in Ag, 50% in Au and 90% in Mo. In Zn the search gave too few boundaries to compare. Earlier studies by this method missed too, as real boundaries in bulk metals resisted more than the calculated ones. These energies haven't been compared with measurements.", "geometry": {"chosen": "At random, from the boundaries with unlike planes on the two sides that fit a small periodic cell, are turned by over 15° and lie over 10° from a symmetric one, leaving out those near Σ3 to Σ11. It stands for a general boundary, but isn't a draw from a real film's.", "lower grain": {"plane": "(2 -8 7)", "along_x": "[-1 -2 -2]"}, "upper grain": {"plane": "(-10 4 1)", "along_x": "[-1 -2 -2]"}, "disorientation_deg": 27.8, "that_smallest_equivalent_rotation's_axis_from_the_boundary's_normal_deg": 46, "sigma": 13, "largest_strain_of_either_grain_in_the_plane_percent": 0.0, "r²SCAN_lattice_constants_A": [3.169, 3.169, 3.169]}, "energy_J_m2": {"r²SCAN": 2.85, "PBEsol": 2.71, "RPBE": 2.53}, "resistance": {"r²SCAN": {"specific_resistance_fOhm_m2": 1.5, "conductance_per_fOhm_m2": 0.3699, "perfect_crystal's_ballistic_conductance_per_fOhm_m2": {"lower grain": 0.815, "upper grain": 0.853}, "percent_of_channels_reflected": {"lower grain": 54.6, "upper grain": 56.6}, "percent_that_must_reflect_for_want_of_a_channel_at_the_same_wavevector_of_this_cell": {"lower grain": 5.0, "upper grain": 9.0}, "change_in_the_resistance_on_every_other_k_point_percent": -2.1}, "PBEsol": {"specific_resistance_fOhm_m2": 1.39, "conductance_per_fOhm_m2": 0.4047, "perfect_crystal's_ballistic_conductance_per_fOhm_m2": {"lower grain": 0.899, "upper grain": 0.947}, "percent_of_channels_reflected": {"lower grain": 55.0, "upper grain": 57.2}, "percent_that_must_reflect_for_want_of_a_channel_at_the_same_wavevector_of_this_cell": {"lower grain": 5.0, "upper grain": 10.0}, "change_in_the_resistance_on_every_other_k_point_percent": -4.0}, "LAK": {"specific_resistance_fOhm_m2": 1.73, "conductance_per_fOhm_m2": 0.323, "perfect_crystal's_ballistic_conductance_per_fOhm_m2": {"lower grain": 0.711, "upper grain": 0.751}, "percent_of_channels_reflected": {"lower grain": 54.6, "upper grain": 57.0}, "percent_that_must_reflect_for_want_of_a_channel_at_the_same_wavevector_of_this_cell": {"lower grain": 5.0, "upper grain": 10.0}, "change_in_the_resistance_on_every_other_k_point_percent": -3.8}, "PBEsol+SOC": {"specific_resistance_fOhm_m2": 1.63, "conductance_per_fOhm_m2": 0.3436, "perfect_crystal's_ballistic_conductance_per_fOhm_m2": {"lower grain": 0.762, "upper grain": 0.795}, "percent_of_channels_reflected": {"lower grain": 54.9, "upper grain": 56.8}, "percent_that_must_reflect_for_want_of_a_channel_at_the_same_wavevector_of_this_cell": {"lower grain": 7.0, "upper grain": 11.0}, "change_in_the_resistance_on_every_other_k_point_percent": -2.4}}, "its_range_across_methods_as_percent_of_their_mean": 21.8, "resistivity_that_one_such_boundary_across_a_line_every_10_nm_would_add_uOhm_cm": {"r²SCAN": 15.0, "PBEsol": 13.9, "LAK": 17.3, "PBEsol+SOC": 16.3}, "resistance_over_that_of_a_wall_that_scatters_every_electron_at_random": {"r²SCAN": 1.3, "PBEsol": 1.3, "LAK": 1.3, "PBEsol+SOC": 1.3}, "copper_by_the_same_methods": {"of": "the same boundary", "specific_resistance_fOhm_m2": {"r²SCAN": 0.178, "PBEsol": 0.178, "LAK": 0.182}, "this_one's_over_that": {"r²SCAN": 8.4, "PBEsol": 7.8, "LAK": 9.5}}, "another_form_of_this_boundary": {"about": "In r²SCAN, the next form, as the relaxation's mesh ranked them.", "energy_J_m2": 2.89, "specific_resistance_fOhm_m2": 1.49}, "the_boundary": {"about": "In r²SCAN, against the perfect crystal with as many atoms. An atom is disturbed if its dozen or so nearest neighbours lie, as a root mean square, over 0.27 Å from their places on either side.", "repeat's_area_A2": 108.6, "excess_volume_A3_per_A2": 0.26, "disturbed_atoms_per_nm2": 34.1, "thickness_of_their_layer_A": 5.7, "change_in_pairs_within_3.83_A_per_nm2": {"W–W": -7.4}, "shortest_distances_A": {"W–W": {"here": 2.48, "in_the_bulk": 2.74}}, "roomiest_hole's_distance_to_its_atoms_A": {"here": 2.14, "in_the_bulk": 1.77}}, "structure": {"repeat_in_the_plane_A": [[9.507, 0.0, 0.0], [3.169, 11.4259, 0.0]], "lower_crystal": {"fills_the_heights_below_A": 0.0, "vectors_A": [[-9.507, 0.0, 0.0], [-3.169, -11.4259, 0.0], [-2.6408, 0.7324, 0.1465]], "atoms_A": [["W", 9.243, 11.06, -0.073]]}, "atoms_between_A": [["W", 3.444, 0.368, 0.068], ["W", 0.805, 1.103, 0.205], ["W", 7.66, 1.828, 0.395], ["W", 5.027, 2.561, 0.54], ["W", 2.392, 3.297, 0.669], ["W", 9.248, 4.035, 0.809], ["W", 6.6, 4.749, 0.957], ["W", 3.955, 5.488, 1.104], ["W", 10.822, 6.226, 1.243], ["W", 8.179, 6.96, 1.374], ["W", 5.536, 7.685, 1.5], ["W", 2.874, 8.419, 1.676], ["W", 9.756, 9.159, 1.824], ["W", 7.137, 9.899, 1.962], ["W", 4.493, 10.628, 2.071], ["W", 11.339, 11.355, 2.298], ["W", 5.566, 0.67, 2.466], ["W", 2.949, 1.41, 2.588], ["W", 9.791, 2.127, 2.663], ["W", 7.123, 2.824, 2.91], ["W", 4.491, 3.585, 3.061], ["W", 1.875, 4.324, 3.17], ["W", 8.708, 5.05, 3.262], ["W", 6.044, 5.773, 3.403], ["W", 3.382, 6.502, 3.593], ["W", 10.268, 7.243, 3.741], ["W", 7.644, 7.998, 3.833], ["W", 4.983, 8.734, 3.886], ["W", 11.816, 9.457, 4.185], ["W", 9.249, 10.172, 4.337], ["W", 0.816, 0.246, 4.459], ["W", 6.647, 10.96, 4.463], ["W", 7.648, 0.948, 4.981], ["W", 9.331, 3.095, 5.042], ["W", 5.05, 1.678, 5.112], ["W", 2.475, 2.442, 5.141], ["W", 6.555, 3.869, 5.353], ["W", 3.898, 4.662, 5.664], ["W", 10.754, 5.302, 5.718], ["W", 8.134, 6.03, 5.718], ["W", 5.506, 6.91, 5.732], ["W", 2.74, 7.55, 6.05], ["W", 4.445, 9.804, 6.207], ["W", 6.976, 9.13, 6.274], ["W", 9.665, 8.101, 6.32], ["W", 0.522, 1.006, 6.894], ["W", 9.043, 10.64, 6.989], ["W", 3.363, 0.66, 7.196], ["W", 8.363, 3.337, 7.334], ["W", 6.204, 5.305, 7.643], ["W", 1.639, 3.374, 7.675], ["W", 11.68, 10.214, 7.799], ["W", 4.517, 7.813, 7.945], ["W", 4.296, 3.201, 7.956], ["W", 6.424, 1.448, 8.055], ["W", 9.179, 5.746, 8.188], ["W", 7.123, 7.855, 8.472], ["W", 2.328, 5.845, 8.63], ["W", 4.846, 10.413, 8.776], ["W", 9.692, 8.235, 9.088], ["W", 9.027, 1.331, 9.143], ["W", 7.51, 10.523, 9.32], ["W", 6.951, 3.636, 9.467], ["W", 2.198, 1.472, 9.641], ["W", 4.84, 5.909, 9.723], ["W", 2.754, 8.33, 9.866], ["W", 10.13, 10.713, 10.042], ["W", 9.663, 3.825, 10.052], ["W", 4.835, 1.602, 10.322], ["W", 7.536, 6.117, 10.386], ["W", 2.768, 3.94, 10.635], ["W", 5.445, 8.485, 10.653], ["W", 3.266, 10.817, 10.902], ["W", 10.19, 6.292, 11.025], ["W", 7.483, 1.734, 11.225], ["W", 8.07, 8.648, 11.316], ["W", 5.372, 4.056, 11.528], ["W", 5.944, 10.984, 11.592], ["W", 3.277, 6.433, 11.776], ["W", 0.666, 1.897, 11.918], ["W", 10.685, 8.79, 12.034], ["W", 8.063, 4.235, 12.252], ["W", 8.565, 11.125, 12.3], ["W", 5.941, 6.58, 12.533], ["W", 3.282, 2.033, 12.598], ["W", 3.821, 8.925, 12.789], ["W", 10.7, 4.384, 12.931], ["W", 11.207, 11.26, 13.07], ["W", 8.586, 6.734, 13.231], ["W", 5.918, 2.168, 13.378], ["W", 6.471, 9.077, 13.523], ["W", 3.807, 4.52, 13.671], ["W", 1.182, -0.012, 13.802], ["W", 11.213, 6.878, 13.959], ["W", 8.577, 2.325, 14.114], ["W", 9.104, 9.224, 14.24], ["W", 6.46, 4.669, 14.415], ["W", 3.82, 0.136, 14.53], ["W", 4.346, 7.019, 14.695], ["W", 1.711, 2.474, 14.833], ["W", 11.744, 9.364, 14.983], ["W", 9.107, 4.819, 15.136], ["W", 6.458, 0.276, 15.272], ["W", 6.993, 7.168, 15.428], ["W", 4.341, 2.618, 15.567], ["W", 4.879, 9.511, 15.713], ["W", 2.233, 4.966, 15.864], ["W", 9.103, 0.424, 16.008], ["W", 9.63, 7.313, 16.15], ["W", 6.988, 2.765, 16.306], ["W", 7.519, 9.657, 16.446], ["W", 4.875, 5.109, 16.597], ["W", 2.236, 0.571, 16.742]], "upper_crystal": {"fills_the_heights_above_A": 16.815, "vectors_A": [[-9.507, 0.0, 0.0], [-3.169, -11.4259, 0.0], [-2.6408, -4.5411, 0.1465]], "atoms_A": [["W", 2.236, 0.571, 16.742]]}}, "run_times": ["r²SCAN relaxation of the bulk, in our DFT code (1 atoms): 6 s on 16 vCPUs (AMD EPYC).", "search for the boundary's low forms, on the learned potentials NEP89, PET-MAD-XS and PET-MAD, 3 runs: 1,865 to 1,967 s each on 32 vCPUs (AMD EPYC, Intel Xeon).", "r²SCAN relaxation of a form of the boundary, in our DFT code, 5 runs (211 to 225 atoms): 384 to 1,744 s each on 16 vCPUs (AMD EPYC, AMD EPYC 9755, Intel Xeon).", "r²SCAN single points of the grains' perfect crystals, in our DFT code (1 atoms): 28 s on 16 vCPUs (Intel Xeon).", "r²SCAN single point of the bicrystal, in our DFT code, 2 runs (211 to 225 atoms): 80 to 110 s each on one H100.", "r²SCAN single points of the grains' perfect crystals, in our DFT code (1 atoms): 15 s on one H100.", "PBEsol relaxation of the bulk, in our DFT code (1 atoms): 9 s on one H200.", "PBEsol single point of the bicrystal, in our DFT code (225 atoms): 71 s on one H100.", "PBEsol single points of the grains' perfect crystals, in our DFT code (1 atoms): 13 s on one H100.", "RPBE relaxation of the bulk, in our DFT code (1 atoms): 7 s on one H200.", "RPBE single point of the bicrystal, in our DFT code (225 atoms): 45 s on one H100.", "RPBE single points of the grains' perfect crystals, in our DFT code (1 atoms): 12 s on one H100.", "r²SCAN transmission in our DFT code, 2 runs (310 to 317 atoms): 166 to 168 s each on one H100.", "PBEsol transmission in our DFT code (317 atoms): 169 s on one H100.", "LAK transmission in our DFT code (317 atoms): 271 s on one H100.", "PBEsol+SOC transmission in our DFT code (317 atoms): 1,239 s on one H100."]}